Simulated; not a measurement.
{"formula": "NpSn2F8", "space_group": "C2/m", "property": "band gap", "method": {"name": "HSE06, without phonons or spin–orbit coupling", "program": "dft", "known_error": "We have no test on such magnets, and in our tests on four magnetic dioxides of actinides HSE06 missed the measured gap by 0.3 eV on average."}, "notes": ["Spin–orbit coupling, which is left out, splits a partly filled f shell, and may change this gap markedly.", "Coordinates of k are in the reciprocal axes of the conventional cell.", "The remaining notes are on the crystal's structure and ground state.", "A partly filled 5f shell has several states in r²SCAN, and a calculation can end in one that is up to 0.1 eV per atom above the lowest, with another gap and another ranking of the magnetic orders.", "The ground state's moments on neptunium are the spins alone, without the orbital moments that spin–orbit coupling brings. The real moments on neptunium, and their order, may be quite different, or they may vanish.", "r²SCAN puts the filled 5f levels of neptunium too high and the empty ones too low, so the real gap may be much wider than r²SCAN's, as it was by 1.5 to 2 eV in our tests of three dioxides.", "r²SCAN+rVV10 can choose the wrong magnetic order, or give one to a crystal that really has none."], "caution": "The crystal's structure or ground state is in some doubt; see the notes after the results.", "values": {"band_gap_eV": 3.31, "gap_type": "direct", "valence_top_at": "zone-boundary point k = (0.5, 0.5, −0.5)", "conduction_bottom_at": "zone-boundary point k = (0.5, 0.5, −0.5)", "least_direct_gap_eV": 3.31, "band_gap_with_spin_orbit_eV": null}, "structure": {"cell": {"a": 14.793, "b": 4.006, "c": 5.718, "beta": 112.56}, "sites": [["Np", "2a", 0, 0, 0], ["Sn", "4i", 0.3216, 0, 0.3484], ["F", "4i", 0.0992, 0, 0.4193], ["F", "4i", 0.1405, 0, 0.9688], ["F", "4i", 0.2863, 0, 0.676], ["F", "4i", 0.5048, 0, 0.7909]], "relaxed_in": "r²SCAN+rVV10", "starting_structure": "a calculated one from the Alexandria database"}, "ground_state": {"method": "r²SCAN+rVV10", "program": "dft", "energy_above_hull_meV_per_atom": 51, "band_gap_eV": 1.38, "band_gap_with_spin_orbit_eV": 1.28, "magnetic_order": "ferromagnetic", "kind_of_order_is_decided_in_this_method": false}, "notes_on_the_results": {"notes": ["Both edges belong to the majority spin.", "HSE06 with spin–orbit coupling isn't set up here for magnets. The change that the coupling makes in r²SCAN+rVV10 would leave a gap of 3.21 eV, but what it does to this partly filled shell there needn't hold in HSE06.", "The remaining notes are on the crystal's structure and ground state.", "The magnetic order is undecided, since the lowest states are too close to rank with confidence.", "The gap depends on the order: in r²SCAN+rVV10 and on the same k-points, another state, with opposed spins and no net moment, has a gap that is 0.08 eV wider."]}, "run_times": {"this_property": ["HSE06 single point with band energies, 2 runs (11 atoms, 48 k-points, bands at 4 k-points, spin-polarised): 2.1 to 2.9 min each on 16 vCPUs (Intel Xeon).", "PBEsol+U single point, 2 runs (11 atoms, 20 k-points, spin-polarised): 18 to 22 s each on 4 vCPUs (Intel Xeon).", "PBEsol+U search for the lowest filling of the orbitals (11 atoms, 20 k-points, spin-polarised, light settings): 54 s on 4 vCPUs (Intel Xeon).", "Together these used 86 vCPU-minutes."]}}